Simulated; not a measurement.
{"formula": "Sc2TeS2", "space_group": "Immm", "property": "Raman spectrum", "method": {"name": "harmonic modes at Γ, from force constants by displacements in r²SCAN+rVV10, and Born charges and Raman tensors by perturbation theory in r²SCAN, with Placzek's formula for a powder's areas at 532 nm and 300 K, off resonance", "program": "The DFT code, with our own scripts for the modes, their symmetries and their areas", "known_error": "In our tests on 40 insulators, half of 110 measured Raman lines were met within 1.4%, and nine in ten within 7%; the line of largest area was the one that is measured strongest in 8 of 10 crystals (whose spectra we took from memory), and no efficiency was set against a measured one."}, "notes": ["Strongest means of largest area. Widths aren't calculated, and a narrow line may stand taller.", "Only a few kinds of bond are examined in naming a mode's motion, so it may also stretch others.", "The values leave out spin–orbit coupling.", "The remaining notes are on the crystal's structure and ground state.", "Without spin–orbit coupling, a narrow gap in r²SCAN+rVV10 of a compound of Sb, Te, Hg or Tl can be too wide as well as too narrow."], "caution": "Some of these results are doubtful; see the notes after them.", "values": {"lines_allowed_by_symmetry": 6, "strongest_line_cm-1": 184, "strongest_line_percent_of_area": 77, "strongest_line_efficiency_1e-9_per_cm_per_sr": 13000, "total_efficiency_1e-9_per_cm_per_sr": 17000, "lines": [{"frequency_cm-1": 146, "symmetry": "B2g", "area_percent_of_strongest": "<1", "kinetic_energy_and_motion": "Sc 79%, S 21%"}, {"frequency_cm-1": 153, "symmetry": "B3g", "area_percent_of_strongest": 9, "kinetic_energy_and_motion": "Sc 88%"}, {"frequency_cm-1": 184, "symmetry": "Ag", "area_percent_of_strongest": 100, "kinetic_energy_and_motion": "S 66%, Sc 34%"}, {"frequency_cm-1": 253, "symmetry": "B2g", "area_percent_of_strongest": "<1", "kinetic_energy_and_motion": "S 79%, Sc 21%; stretches Sc–S"}, {"frequency_cm-1": 287, "symmetry": "Ag", "area_percent_of_strongest": 11, "kinetic_energy_and_motion": "Sc 66%, S 34%; stretches Sc–S"}, {"frequency_cm-1": 338, "symmetry": "B3g", "area_percent_of_strongest": 10, "kinetic_energy_and_motion": "S 88%; stretches Sc–S"}], "optical_modes_by_where_symmetry_allows_them": {"Raman": "2Ag + 2B2g + 2B3g", "infrared": "2B1u + 2B2u + 2B3u"}, "mean_electronic_permittivity": 8.85}, "structure": {"cell": {"a": 3.9, "b": 5.079, "c": 12.531}, "sites": [["Sc", "4i", 0, 0, 0.1707], ["Te", "2b", 0, 0.5, 0.5], ["S", "4j", 0.5, 0, 0.3044]], "relaxed_in": "r²SCAN+rVV10", "starting_structure": "a calculated one, made by putting other elements into a structure from the Materials Project or the Crystallography Open Database and relaxing it with the learned potential PET-OMat"}, "ground_state": {"method": "r²SCAN+rVV10", "program": "dft", "energy_above_hull_meV_per_atom": 25, "magnetic_order": "none"}, "notes_on_the_results": {"notes": ["In the vibration at 184 cm⁻¹, with the largest move of an atom taken as 0.1 Å, the first-order changes of length include −0.02 to +0.03 Å for Sc–S (2.56 to 2.57 Å long) and +0.05 Å for Sc–Te (2.89 Å long).", "With a least direct gap of only 1.53 eV in r²SCAN+rVV10, the Raman strengths are rough, and in our test a gap of 1.2 eV gave ZnO the wrong strongest line. They grow fast as a gap narrows, so any error in the gap shows in them, and a laser of 2.33 eV that is near the real gap, or above it, gives other strengths, by resonance.", "A separate calculation of its harmonic spectrum, by frozen waves, found no imaginary mode at its own wavevectors."]}, "run_times": {"this_property": ["r²SCAN+rVV10 finite-difference Γ-point phonons with their ground state (5 atoms, 144 k-points): 12 s on 16 vCPUs (AMD EPYC).", "r²SCAN DFPT permittivity and Born charges with their ground state (5 atoms, 144 k-points, 576-point k-mesh for the density and further k-points of its own for the field's response): 72 s on 4 vCPUs (AMD EPYC).", "r²SCAN DFPT Raman tensors and χ⁽²⁾ with their ground state (5 atoms, 72 k-points, 576-point k-mesh for the density and further k-points of its own for the field's response): 1.9 min on 16 vCPUs (AMD EPYC).", "Together these used 38 vCPU-minutes."]}}